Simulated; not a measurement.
{"formula": "CuAl2Cr3Se8", "space_group": "R3m", "property": "orbital make-up of the electronic states", "method": {"name": "r²SCAN, with Löwdin's projections of the states", "program": "our DFT code", "known_error": "In our tests on 61 crystals, our DFT code and VASP agreed within 0.05 eV on a centre and 1 point on a share nine times in ten, but another choice of orbitals often changes a share by 10 to 60% of itself, and typically moves a centre by 0.1 eV, or by 0.3 for an early metal's d and 0.7 for a metal's p."}, "notes": ["Our DFT code projects the states on free atoms' orbitals, made orthogonal by Löwdin's method, and our own script averages over energy, so counts and shares are approximate.", "A shell's centre is the mean energy of the middle 80% of its filled states, over all its element's atoms, and its marks are the means around their 10% and 90% points. Its count includes its share of the bonds, so a formally empty shell has one too.", "Energies are from the valence-band top, and states are counted down to −12 eV, or −17 for Al 3p, Cr 3d and Se 4p. A shell may have gaps between its marks, so its centre is a mean and needn't be a level. Weight in a distant band can pull a mark far out, and the centre too.", "The shares of the highest filled and the lowest empty state are means over any states that are degenerate with them. Those within 0.3 eV can differ, since a flatter band nearby can outweigh that state.", "The rest of the states lies in shells that aren't named, such as most elements' outer s, or in no orbital, as between the atoms. Most metals' empty p shells aren't projected on, so their neighbours' counts and shares take in part of that weight.", "These states are calculated without spin–orbit coupling, which would split Se 4p.", "The remaining notes are on the crystal's structure and ground state.", "r²SCAN can choose the wrong magnetic order, or give one to a crystal that really has none."], "caution": "The crystal's structure or ground state is in some doubt; see the notes after the results.", "values": {"filled_shells": {"Cu 3d": {"electrons_per_atom": 9.7, "centre_eV": -1.7, "lower_mark_eV": -3.3, "upper_mark_eV": -0.6}, "Al 3p": {"electrons_per_atom": 1.7, "centre_eV": null, "lower_mark_eV": null, "upper_mark_eV": -2.2}, "Cr 3d": {"electrons_per_atom": 4.7, "centre_eV": -2.33, "lower_mark_eV": -4.8, "upper_mark_eV": -1.1}, "Se 4p": {"electrons_per_atom": 4.7, "centre_eV": -3.21, "lower_mark_eV": -5.5, "upper_mark_eV": -1.1}}, "shares_within_0.3_eV_of_the_valence_band_top_percent": {"Se 4p": 60, "Cu 3d": 24, "Cr 3d": 11, "Al 3p": 1, "the rest": 4}, "shares_within_0.3_eV_of_the_conduction_band_bottom_percent": {"Cr 3d": 53, "Se 4p": 30, "Al 3p": 4, "Cu 3d": 1, "the rest": 12}, "shares_of_the_highest_filled_state_percent": {"Se 4p": 68, "Cu 3d": 21, "Cr 3d": 6, "the rest": 4}, "shares_of_the_lowest_empty_state_percent": {"Cr 3d": 56, "Se 4p": 26, "Al 3p": 4, "Cu 3d": 2, "the rest": 12}}, "structure": {"cell": {"a": 7.423, "c": 18.18}, "sites": [["Cu", "3a", 0, 0, 0], ["Al", "3a", 0, 0, 0.2502], ["Al", "3a", 0, 0, 0.6331], ["Cr", "9b", 0.1715, 0.8285, 0.4578], ["Se", "3a", 0, 0, 0.383], ["Se", "3a", 0, 0, 0.8677], ["Se", "9b", 0.1576, 0.8424, 0.7124], ["Se", "9b", 0.178, 0.822, 0.2069]], "relaxed_in": "r²SCAN", "starting_structure": "a calculated one, made by putting other elements into a structure from the Materials Project or the Crystallography Open Database and relaxing it with the learned potential PET-OMat"}, "ground_state": {"method": "r²SCAN", "program": "our DFT code", "energy_above_hull_meV_per_atom": 7, "magnetic_order": "antiferromagnetic"}, "notes_on_the_results": {"notes": ["Part of Al 3p lies far down, among the s bands, which pull its lower mark down to −13.7 eV, and can pull its centre too, which comes out at −6.95 eV, so neither is given as a value.", "The remaining notes are on the crystal's structure and ground state.", "Without a U, the gap in r²SCAN of a compound with moments on an open d shell can be several times too narrow."]}, "run_times": {"this_property": ["Our DFT code, r²SCAN single point with density of states (28 atoms, 5×5×5 k-mesh, 9×9×9 k-mesh for the density of states, spin-polarised): 5.8 min on 16 vCPUs (AMD EPYC)."]}}